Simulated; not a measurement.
{"formula": "Hg2In2ClF", "space_group": "Pmc2_1", "property": "optical response and colour of a metal", "method": {"name": "r²SCAN+rVV10", "program": "dft", "known_error": "In our tests on 21 metals, its reflectance near 633 nm missed the measured one by 4 percentage points in the median, but by 19 to 28 in copper, TiN and AuAl₂, and in an earlier test by 38 in VN."}, "notes": ["The spectrum is that of independent particles, without local fields or spin–orbit coupling. The free electrons' damping isn't calculated, but taken as 0.1 eV. The transitions between bands are smeared by 0.1 eV, and their lifetimes, which would smooth peaks and dips, are left out.", "A reflectance is a flat surface's at normal incidence, and the colour is that of its mirror reflection in daylight. They and ε are means over polarisations. The film is free-standing and has that mean ε, and the sunlight is AM1.5G. The sphere is far smaller than the wavelength, and a value for a range is a mean over photon energy.", "The lowest plasmon is taken as the first energy at which ε₁ rises through zero with an ε₂ under 2, or under 5 if that zero is sharp. The strongest peak of energy loss can lie far higher. Over 8 eV ε₁ often grazes zero, so the plasmon can be many eV wide, and another zero could have counted. Its energy hasn't been tested against measurement."], "structure": {"cell": {"a": 3.9, "b": 9.446, "c": 7.737}, "sites": [["Hg", "2a", 0, 0.1389, 0], ["Hg", "2b", 0.5, 0.0907, 0.3173], ["In", "2a", 0, 0.2176, 0.6157], ["In", "2b", 0.5, 0.4063, 0.0542], ["Cl", "2a", 0, 0.4343, 0.3568], ["F", "2b", 0.5, 0.3551, 0.6602]], "relaxed_in": "r²SCAN+rVV10", "starting_structure": "a calculated one from the Alexandria database"}, "values": {"unscreened_plasma_energy_of_free_electrons_eV": 1.87, "least_unscreened_plasma_energy_over_polarisations_eV": 0.54, "polarisation_of_plasmon_and_onset": "along c", "lowest_plasmon_eV": 9.35, "interband_onset_eV": 0.52, "reflectance_percent": {"450 nm": 50, "550 nm": 49, "633 nm": 49, "650 nm": 48}, "permittivity_at_633_nm": {"ε1": 9.2, "ε2": 18}, "interband_ε2": {"0.5 eV": 0.71, "0.75 eV": 6.2, "1 eV": 8.9, "1.25 eV": 10, "1.5 eV": 12, "2 eV": 17, "3 eV": 13, "5 eV": 4.5}, "colour_CIELAB": {"L*": 75, "a*": 1, "b*": -1, "C*": 1}, "sunlight_absorbed_by_an_opaque_piece_percent": 55, "daylight_through_a_10_nm_film_percent": 27, "width_of_hyperbolic_range_eV": 0.15, "absorption_of_a_small_sphere_in_water_um2_per_um3": {"400 to 700 nm": 14, "700 to 1350 nm": 2.8}, "mean_interband_ε2_from_800_to_2500_nm": 8.1}, "ground_state": {"method": "r²SCAN+rVV10", "program": "dft", "energy_above_hull_meV_per_atom": 51, "magnetic_order": "none"}, "notes_on_the_results": {"notes": ["The free electrons' plasma energy is 1.87 eV (1.5 along a, 0.5 along b and 2.8 along c). The plasmon is given for light polarised along c, where the crystal conducts best. That polarisation's ε₁ first rises through zero at 0.51 eV, but with an ε₂ of 6.6 that is too damped to count as a plasmon. The lowest zero that is sharp, or has little loss, is the plasmon at 9.35 eV. By axis, the lowest plasmons are: none under 8 eV (a zero at 0.35 eV is too damped) along a, 7.16 eV (a zero at 0.11 eV is too damped) along b and none under 8 eV (a zero at 0.51 eV is too damped) along c.", "Up to 8 eV, the mean ε₂ of the transitions between bands has a local peak of 18 at 2.0 eV. For light polarised along c, the ε₂ of the transitions between bands first reaches 1 at 0.52 eV. A clear window, in which it stays under 1 just above the plasmon, is looked for only where the plasmon lies under 5 eV.", "At 633 nm, by axis, ε is 14 + 23i along a, 15 + 7.6i along b and −0.79 + 23i along c. Depending on the polarisation, it reflects 51% along a, 38% along b and 57% along c, a contrast of 19 points.", "The absorption of a small sphere of it in water has no strong, clear peak between 0.5 and 5 eV, but rises to 96 μm² per μm³ by 5 eV. The sphere's plasmon needs ε₁ near −3.5 and a small ε₂.", "From 0.3 eV, the lowest energy that is looked at, to 0.45 eV the crystal is hyperbolic: ε₁ is negative for one polarisation and positive for another, and in both larger in size than ε₂. The loss matters least at 0.31 eV, where ε is −4.5 + 6.8i along a, 10 + 0.96i along b and −50 + 24i along c. Its upper end is set by the negative ε₁, and just beyond it ε is −8.2 + 8.4i along c."]}, "run_times": {"this_property": ["r²SCAN+rVV10 single point with independent-particle optics (12 atoms, 216 k-points, 108-point k-mesh for the optics, 161 bands, k·p interpolation between the k-points): 62 s on 16 vCPUs (Intel Xeon)."]}}